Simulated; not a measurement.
{"material": "amorphous SiO₂/largely crystalline HfO₂ with an oxide layer of 50% La and 50% Sr", "family": "dipole layers between amorphous silica and largely crystalline hafnia", "design": {"dopant": "La", "codopant": "Sr", "share": 50}, "added_cations_1e14_per_cm2": {"La": 3.63, "Sr": 3.63}, "method": "Learned potentials made this structure. NEP89 quenched the two films, and PET-MAD relaxed them, and then, with every mass set to 25 u, melted the middle of the stack at 5000 K, held it at 3200 K for 4.5 ps, cooled it to 1400 K in 9 ps and then to 100 K, and relaxed it. r²SCAN at 500 eV (PAW, Γ point, dipole correction) then relaxed it for up to 12 steps, towards 0.12 eV/Å. Atoms tagged 0 stayed where the potentials put them, and those tagged 2 moved as one body. The undoped stacks' and crystalline oxides' values were calculated beforehand in the DFT code, with the same PAW files. A threshold shift is the vacuum step of a blank, which is the same stack with a layer of HfO₂, less this stack's.", "check_against_measurements": "This method missed its check: for six elements, differences between mean shifts were 0.32 V off, where 0.25 was allowed and predicting no change gives 0.44. That supports a large change's direction, and not its size. The other quantities are unchecked. Measured with Sr alone, in other stacks: the most negative of five caps of unknown dose (Kirsch et al., Applied Physics Letters, 2008), whose shifts were 0.25 to 0.6 V in size (Sivasubramani et al., VLSI Symposium 2007).", "limits": "There is no silicon channel, gate metal or fixed charge, and the layer was put at the interface by hand. The potentials have no explicit long-range electrostatics. PET-MAD's energies favour large dipoles more than r²SCAN's do, so it probably exaggerates differences between layers. The slab's free faces can set its gap. The melt's height is fixed by an assumed volume for each oxide, which the added thickness mostly repeats.", "note": "This is one small glass. Its step scatters from glass to glass by 0.6 to 1.2 V, depending on the layer, so only the mean of many is a prediction. A state's shares are as the DFT code divides it among the atoms, and another division would give other shares.", "zero_of_the_shifts": "The blank only adds HfO₂ to HfO₂, which should shift nothing, yet its vacuum step lies 0.26 ± 0.05 V from that of the stack with no layer, for an unknown cause. So the zero of these shifts is unsure by about that much, and those from the blank were mostly more negative than the measured ones.", "threshold_shift_of_all_cells_V": {"mean": -0.976, "standard_error": 0.083, "cells": 127, "mean_from_the_stack_with_no_layer": -0.716}, "r2SCAN": {"vacuum_step_hafnia_less_silica_eV": -0.277, "slab_gap_eV": 3.766, "highest_filled_state_shares": {"O": 0.94, "Si": 0.02, "Hf": 0.01, "Sr": 0.01, "La": 0.04}, "lowest_empty_state_shares": {"O": 0.64, "Si": 0.33, "Hf": 0.0, "Sr": 0.02, "La": 0.0}, "threshold_shift_V": -1.282, "largest_force_left_eV_per_angstrom": 0.201, "dopants": {"La": {"effective_coordination_number": 4.98, "oxygen_bond_angstrom": 2.419, "share_of_its_oxygens_on_Si": 0.47, "share_of_its_oxygens_on_Hf": 0.59}, "Sr": {"effective_coordination_number": 4.98, "oxygen_bond_angstrom": 2.472, "share_of_its_oxygens_on_Si": 0.32, "share_of_its_oxygens_on_Hf": 0.74}}, "Si_O_Si_bridges": 43, "oxygens_on_one_Si": 10, "O_O_bonds": 0}, "structure_from_the_learned_potentials": {"cell_angstrom": [10.5, 10.5, 29.0], "elements": "O O Si O O O O Si Si O O Si O O O Si O O Si Si Si O O Si O O O Si O O Si Si O O O O O Si Si O O O Si Si O O Si O O Si O O O O O O O O O Si O Si Si O O O O Si Si O O Si O Hf O Hf O Hf Hf O O Hf Hf O O O O Hf O O O O O O O Hf O Hf O Hf O Hf O O Hf O O Hf O O O Hf O Hf O O O O O Hf O O O Hf O O O O Hf Hf O Hf Hf Hf O O O Hf O O O O O Hf O O O O Sr Sr O La O O O Sr O Sr O La La La", "tags": "011101000101001110010010000011001100010010101110111010100001101011110111112211121121222211222112111112122111222222221111121112121221121222211222111111111111111111", "positions_angstrom": [[2.293, 9.936, 7.033], [7.893, 0.46, 9.659], [5.88, 7.119, 12.228], [3.149, 5.103, 10.88], [10.026, 10.475, 7.238], [3.152, 4.163, 13.421], [7.614, 9.796, 5.929], [3.198, 8.731, 6.438], [0.568, 2.601, 8.506], [2.086, 10.342, 14.744], [9.346, 1.275, 5.141], [0.797, 0.774, 14.971], [1.461, 1.271, 8.513], [9.196, 4.045, 5.272], [8.086, 2.408, 11.337], [6.736, 6.026, 9.585], [7.418, 6.987, 12.815], [6.15, 9.936, 8.085], [1.002, 10.329, 7.932], [6.976, 3.566, 11.518], [3.392, 6.002, 7.314], [3.493, 7.612, 7.591], [7.552, 4.41, 12.763], [0.441, 7.893, 5.638], [5.853, 1.203, 6.123], [0.282, 7.858, 7.28], [1.754, 5.787, 7.381], [6.083, 5.442, 6.58], [9.607, 5.956, 11.973], [5.287, 0.483, 10.413], [0.398, 6.431, 8.09], [9.341, 2.633, 6.062], [8.255, 6.536, 9.726], [5.599, 2.768, 11.875], [2.081, 8.043, 5.366], [0.166, 2.857, 6.964], [4.703, 9.292, 5.956], [3.057, 4.1, 9.605], [6.062, 10.117, 6.468], [10.09, 9.16, 5.057], [4.986, 5.871, 12.761], [6.029, 2.026, 8.584], [3.363, 5.479, 12.504], [9.2, 10.286, 5.833], [0.886, 9.511, 9.381], [1.513, 3.758, 9.17], [0.21, 9.566, 10.909], [9.614, 5.577, 7.494], [9.977, 0.514, 11.147], [4.518, 1.798, 11.096], [9.722, 2.458, 9.375], [6.267, 6.156, 8.023], [2.623, 6.866, 12.86], [4.55, 5.86, 6.113], [1.222, 9.246, 12.068], [10.116, 6.56, 5.126], [7.469, 5.895, 5.807], [5.995, 3.833, 6.584], [8.076, 2.392, 7.041], [6.362, 0.566, 9.206], [5.436, 8.577, 12.67], [9.087, 5.544, 5.918], [8.95, 1.464, 10.372], [3.85, 4.76, 8.284], [9.496, 8.448, 10.948], [9.801, 0.08, 14.677], [5.845, 6.983, 10.567], [9.546, 6.87, 10.628], [6.465, 2.39, 7.066], [6.715, 4.505, 10.207], [0.348, 6.543, 9.683], [8.435, 5.725, 13.105], [6.409, 5.143, 20.154], [8.303, 0.602, 19.829], [4.655, 0.532, 21.934], [8.147, 1.794, 23.513], [6.482, 5.277, 16.053], [1.194, 5.853, 19.702], [3.071, 3.277, 18.336], [6.393, 2.945, 23.942], [4.295, 4.864, 17.993], [8.936, 0.888, 16.384], [9.893, 4.38, 22.41], [2.962, 3.061, 16.35], [4.655, 5.782, 21.928], [9.9, 0.503, 23.887], [1.144, 0.537, 21.929], [4.649, 7.042, 23.51], [0.533, 1.26, 16.504], [1.163, 9.6, 18.271], [9.903, 8.195, 23.94], [8.151, 8.51, 22.126], [4.652, 8.509, 22.121], [4.176, 10.086, 18.135], [2.837, 7.062, 19.978], [4.648, 1.794, 23.513], [8.53, 5.032, 18.02], [4.528, 5.904, 19.712], [9.762, 7.798, 16.371], [8.029, 6.511, 16.334], [3.168, 8.096, 16.348], [1.145, 1.795, 23.511], [9.861, 9.745, 20.308], [1.144, 3.261, 22.12], [1.146, 7.045, 23.506], [2.905, 9.774, 20.336], [7.965, 7.488, 18.368], [9.627, 3.34, 18.606], [6.404, 0.504, 23.884], [4.647, 3.256, 22.118], [2.897, 5.752, 23.872], [9.9, 9.632, 22.413], [8.143, 5.788, 21.929], [2.896, 4.375, 22.407], [8.145, 3.26, 22.122], [1.139, 5.785, 21.926], [6.413, 10.293, 20.073], [2.906, 4.522, 20.196], [7.096, 0.623, 15.749], [10.03, 8.323, 18.289], [10.002, 7.068, 19.938], [2.897, 8.192, 23.938], [2.559, 1.727, 19.561], [4.452, 0.653, 19.734], [10.199, 1.713, 19.625], [6.398, 5.752, 23.886], [4.84, 7.394, 18.412], [6.397, 8.194, 23.943], [2.966, 8.418, 18.322], [6.403, 9.627, 22.415], [8.155, 0.537, 21.931], [1.154, 0.347, 19.825], [8.242, 6.009, 19.756], [6.396, 4.379, 22.412], [9.802, 4.569, 20.273], [9.895, 2.946, 23.94], [2.897, 0.503, 23.88], [8.149, 7.042, 23.514], [2.896, 2.944, 23.938], [9.024, 2.862, 16.686], [7.841, 2.356, 19.098], [1.15, 8.512, 22.116], [9.894, 5.753, 23.882], [2.9, 9.628, 22.413], [6.846, 7.903, 15.662], [8.722, 10.189, 18.003], [4.846, 2.306, 18.732], [3.762, 2.694, 9.99], [7.437, 9.442, 13.94], [6.506, 3.335, 17.358], [1.042, 4.162, 18.234], [3.433, 2.022, 14.251], [1.112, 2.169, 14.155], [3.592, 1.064, 12.153], [1.207, 7.068, 18.098], [6.328, 9.256, 17.542], [1.982, 5.846, 15.448], [3.436, 9.101, 11.452], [9.047, 5.741, 14.585], [4.367, 6.172, 15.93], [1.385, 7.929, 14.759], [0.828, 4.043, 15.619]]}, "structure_after_r2SCAN": {"cell_angstrom": [10.5, 10.5, 29.0], "elements": "O O Si O O O O Si Si O O Si O O O Si O O Si Si Si O O Si O O O Si O O Si Si O O O O O Si Si O O O Si Si O O Si O O Si O O O O O O O O O Si O Si Si O O O O Si Si O O Si O Hf O Hf O Hf Hf O O Hf Hf O O O O Hf O O O O O O O Hf O Hf O Hf O Hf O O Hf O O Hf O O O Hf O Hf O O O O O Hf O O O Hf O O O O Hf Hf O Hf Hf Hf O O O Hf O O O O O Hf O O O O Sr Sr O La O O O Sr O Sr O La La La", "tags": "011101000101001110010010000011001100010010101110111010100001101011110111112211121121222211222112111112122111222222221111121112121221121222211222111111111111111111", "positions_angstrom": [[2.293, 9.936, 7.033], [7.801, 0.544, 9.791], [5.67, 7.271, 11.975], [3.026, 5.236, 10.721], [10.026, 10.475, 7.238], [2.995, 4.344, 13.265], [7.614, 9.796, 5.929], [3.198, 8.731, 6.438], [0.568, 2.601, 8.506], [0.956, 10.946, 14.253], [9.346, 1.275, 5.141], [-0.21, 1.551, 14.24], [1.461, 1.271, 8.513], [9.196, 4.045, 5.272], [8.146, 2.643, 11.319], [6.668, 6.028, 9.573], [7.199, 7.296, 12.553], [6.15, 9.936, 8.085], [1.002, 10.329, 7.932], [6.939, 3.695, 11.554], [3.392, 6.002, 7.314], [3.493, 7.612, 7.591], [7.515, 4.652, 12.734], [0.441, 7.893, 5.638], [5.853, 1.203, 6.123], [0.282, 7.858, 7.28], [1.754, 5.787, 7.381], [6.083, 5.442, 6.58], [9.522, 6.266, 12.028], [5.21, 0.525, 10.43], [0.398, 6.431, 8.09], [9.341, 2.633, 6.062], [8.228, 6.345, 9.735], [5.677, 2.728, 11.929], [2.081, 8.043, 5.366], [0.166, 2.857, 6.964], [4.703, 9.292, 5.956], [3.035, 4.113, 9.582], [6.062, 10.117, 6.468], [10.09, 9.16, 5.057], [4.966, 5.889, 12.451], [6.029, 2.026, 8.584], [3.321, 5.587, 12.311], [9.2, 10.286, 5.833], [0.904, 9.533, 9.395], [1.507, 3.754, 9.136], [-0.015, 9.578, 10.804], [9.614, 5.577, 7.494], [9.954, 0.591, 11.083], [4.5, 1.844, 11.2], [9.691, 2.479, 9.316], [6.267, 6.156, 8.023], [2.736, 7.036, 12.668], [4.55, 5.86, 6.113], [0.801, 9.073, 12.05], [10.116, 6.56, 5.126], [7.469, 5.895, 5.807], [5.995, 3.833, 6.584], [8.076, 2.392, 7.041], [6.3, 0.574, 9.232], [5.047, 8.666, 12.364], [9.087, 5.544, 5.918], [8.904, 1.586, 10.388], [3.85, 4.76, 8.284], [9.252, 8.542, 10.551], [8.733, 1.057, 13.925], [5.774, 7.135, 10.336], [9.463, 6.941, 10.549], [6.465, 2.39, 7.066], [6.503, 4.542, 10.231], [0.311, 6.573, 9.679], [8.199, 6.11, 13.008], [5.522, 6.157, 19.54], [7.405, 1.664, 19.2], [3.76, 1.569, 21.298], [7.252, 2.83, 22.877], [5.747, 6.227, 15.394], [0.28, 6.869, 19.027], [2.226, 4.314, 17.825], [5.498, 3.982, 23.306], [3.443, 5.912, 17.36], [7.956, 1.88, 15.704], [8.998, 5.416, 21.775], [2.069, 3.678, 15.964], [3.76, 6.818, 21.292], [9.005, 1.54, 23.251], [0.249, 1.574, 21.294], [3.754, 8.078, 22.874], [-0.468, 2.154, 15.74], [0.296, 10.642, 17.649], [9.008, 9.231, 23.304], [7.256, 9.546, 21.491], [3.757, 9.545, 21.486], [3.268, 11.175, 17.44], [1.89, 8.065, 19.308], [3.753, 2.831, 22.877], [7.611, 6.042, 17.439], [3.653, 6.941, 19.098], [8.801, 8.938, 15.787], [7.208, 7.484, 15.836], [2.41, 9.012, 15.802], [0.25, 2.831, 22.876], [8.972, 10.772, 19.654], [0.249, 4.298, 21.484], [0.251, 8.082, 22.871], [2.034, 10.777, 19.686], [7.087, 8.5, 17.785], [8.74, 4.362, 17.97], [5.509, 1.54, 23.249], [3.752, 4.292, 21.482], [2.002, 6.789, 23.236], [9.005, 10.668, 21.778], [7.248, 6.824, 21.294], [2.001, 5.412, 21.772], [7.25, 4.297, 21.486], [0.244, 6.822, 21.291], [5.525, 11.317, 19.438], [2.004, 5.567, 19.592], [6.073, 1.586, 15.177], [9.123, 9.416, 17.744], [9.131, 8.102, 19.323], [2.002, 9.228, 23.302], [1.699, 2.758, 19.018], [3.579, 1.667, 19.108], [9.325, 2.721, 18.933], [5.503, 6.789, 23.25], [4.02, 8.555, 18.049], [5.502, 9.23, 23.308], [2.111, 9.446, 17.739], [5.508, 10.664, 21.78], [7.26, 1.573, 21.295], [0.283, 1.388, 19.204], [7.355, 7.03, 19.17], [5.501, 5.415, 21.776], [8.918, 5.601, 19.641], [9.0, 3.982, 23.304], [2.002, 1.539, 23.244], [7.254, 8.078, 22.878], [2.001, 3.98, 23.302], [8.097, 3.811, 16.104], [6.95, 3.437, 18.57], [0.254, 9.548, 21.48], [8.999, 6.79, 23.246], [2.005, 10.664, 21.777], [5.967, 8.842, 15.135], [7.784, 11.243, 17.371], [4.0, 3.364, 18.23], [3.737, 2.748, 10.1], [6.451, 10.39, 13.387], [5.606, 4.376, 16.796], [0.165, 5.151, 17.615], [2.711, 2.22, 14.262], [0.456, 2.819, 13.46], [3.626, 1.099, 12.3], [0.266, 8.119, 17.392], [5.447, 10.228, 16.983], [1.306, 6.544, 14.98], [3.028, 9.144, 11.32], [8.651, 6.392, 14.515], [3.657, 7.164, 15.112], [0.388, 8.572, 14.617], [0.152, 4.706, 14.965]]}, "run_times": ["melt and quench of 2 cells with the learned potential PET-MAD, 64 runs (162 atoms): 2,197 to 5,242 s each on 4 vCPUs (AMD EPYC, Intel Xeon).", "r²SCAN relaxation, 128 runs (162 atoms): 117 to 1,333 s each on 16 vCPUs (AMD EPYC, Intel Xeon).", "HSE06 single point, 4 runs (162 atoms): 443 to 691 s each on 16 vCPUs (AMD EPYC)."]}